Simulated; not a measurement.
{"formula": "SrAu2Bi4", "space_group": "Cmmm", "property": "relaxed structure and formation energy", "method": {"name": "r²SCAN+rVV10", "program": "dft", "known_error": "On layered crystals in our tests, it missed measured formation enthalpies by 0.08 eV per atom and volumes by 1.9% on average. Its competing phases and elements may have used any of our builds. Put on one zero, their energies agreed within 0.13 meV per atom in nine of ten, but about one magnetic run in fifty ended in another state."}, "notes": ["The values with spin–orbit coupling rest on a further run, with no atom moved. All the others leave it out.", "The hull is built from a list of measured and predicted phases of these elements, in the same method. Most of those were relaxed by a learned potential and then loosely by DFT, which in a few left the potential's cell as it was.", "In our tests the cohesive energies of 22 transition metals missed by 0.4 eV per atom on average, and a compound carries its elements' errors in proportion.", "Without spin–orbit coupling, which lowers free atoms of Tl, Pb, Bi and Po, the cohesive energy is too high.", "The states at the Fermi level are averaged over about 0.1 eV.", "A label such as Bi1 counts that element's sites, in the structure's order.", "The formation energy is relative to fcc Sr (ferromagnetic in r²SCAN+rVV10, unlike the real metal; the moments lower that metal by about 8 meV per Sr atom), fcc Au and rhombohedral Bi.", "Our list of phases has no other structure of this formula, so none was compared."], "values": {"formation_energy_eV_per_atom": -0.28, "energy_above_hull_meV_per_atom": 84, "cohesive_energy_eV_per_atom": 3.1, "band_gap_eV": 0.0, "states_at_fermi_level_per_eV_per_atom": 0.37, "unenhanced_sommerfeld_coefficient_mJ_per_K2_per_mol_of_atoms": 0.88, "density_g_per_cm3": 10.81, "volume_Å3_per_atom": 28.92, "magnetic_order": "none", "formation_energy_with_spin_orbit_eV_per_atom": -0.277, "band_gap_with_spin_orbit_eV": 0.0, "states_at_fermi_level_with_spin_orbit_per_eV_per_atom": 0.37, "dimensions_of_bonding": 2, "is_polar": false, "nearest_neighbours_Å": {"Au–Au": 2.66, "Au–Bi": 2.93, "Sr–Au": 3.53}, "neighbours": {"Sr": "8 Au at 3.53 Å and 8 Bi (4 at 3.89 and 4 at 3.91 Å)", "Au": "1 Au at 2.66 Å, 4 Bi (2 at 2.93 and 2 at 2.94 Å) and 4 Sr at 3.53 Å", "Bi1": "2 Au at 2.94 Å (104° apart), 4 Bi at 3.27 Å and 2 Sr at 3.91 Å [4 more Bi at 3.91 to 3.93 Å]", "Bi2": "2 Au at 2.93 Å (105° apart), 4 Bi at 3.27 Å and 2 Sr at 3.89 Å"}, "lowest_mixture_of_other_formulas": [{"formula": "Bi", "share_of_atoms": 0.464}, {"formula": "SrAuBi", "space_group": "P6_3/mmc", "share_of_atoms": 0.321, "formation_energy_eV_per_atom": -0.83}, {"formula": "SrAu5", "space_group": "P6/mmm", "share_of_atoms": 0.214, "formation_energy_eV_per_atom": -0.455, "structure_is_from": "the Materials Project"}], "energy_above_that_mixture_meV_per_atom": 84}, "structure": {"cell": {"a": 4.632, "b": 18.888, "c": 4.627}, "sites": [["Sr", "2a", 0, 0, 0], ["Au", "4j", 0, 0.4295, 0.5], ["Bi", "4i", 0, 0.3333, 0], ["Bi", "4j", 0, 0.1653, 0.5]], "relaxed_in": "r²SCAN+rVV10", "before_relaxation": {"source": "a calculated one from the Alexandria database", "space_group": "Cmmm", "cell": {"a": 4.718, "b": 18.994, "c": 4.688}, "sites": [["Sr", "2a", 0, 0, 0], ["Au", "4j", 0, 0.4288, 0.5], ["Bi", "4i", 0, 0.3291, 0], ["Bi", "4j", 0, 0.1658, 0.5]]}}, "notes_on_the_results": {"notes": ["DFT reaches this structure both by itself and after a learned potential has taken the relaxation's first steps. No distortion of lower symmetry was looked for, except any that an order of spins or orbitals brings, so the crystal may be unstable against one.", "The strongest bonds, judged by their lengths, form layers, and the shortest contact between those is Bi–Bi at 3.91 Å.", "No moments survive from a start with parallel spins."]}, "run_times": {"relaxation_and_ground_state": ["The learned potential PET-MAD, first guess at the structure, which DFT may not use (7 atoms): 12 s on 4 vCPUs (AMD EPYC).", "r²SCAN+rVV10 single point, 4 runs (7 atoms): from 11 s (48 k-points, spin-polarised) to 17 s (160 k-points, spin-polarised, light settings) on 4 vCPUs, summing to 52 s.", "r²SCAN+rVV10 relaxation, 2 runs (7 atoms): 20 s (216 k-points, 14 steps) and 47 s (540 k-points, 7 steps) on 16 vCPUs (Intel Xeon).", "r²SCAN+rVV10 relaxation, 2 runs (7 atoms, 5 steps): 17 s (64 k-points) and 21 s (72 k-points) on 4 vCPUs (Intel Xeon).", "r²SCAN+rVV10 single point with band energies (7 atoms, 280 k-points, bands at 200 k-points): 11 s on 16 vCPUs (AMD EPYC).", "r²SCAN+rVV10 single point with density of states (7 atoms, 100 k-points, 800-point k-mesh for the density of states): 9 s on 16 vCPUs (AMD EPYC).", "r²SCAN+rVV10+SOC single point with density of states (7 atoms, 100 k-points, 800-point k-mesh for the density of states): 24 s on 16 vCPUs (AMD EPYC).", "Together these used 36 vCPU-minutes."]}}